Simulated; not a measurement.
{"formula": "Na2Te2O7", "space_group": "Imma", "property": "band gap under pressure", "method": {"name": "r²SCAN, from cells of slightly less and more volume with the shape and atoms relaxed, at 0 K", "program": "dft", "known_error": "In our tests of r²SCAN on nine mostly stiff crystals without moments, the gap's dE/d ln V was on average 1.0 eV from the measured one and its dE/dP 7 meV per GPa, though a soft crystal's error per GPa can be many times that."}, "notes": ["The slopes leave out spin–orbit coupling, which can change them.", "The remaining notes are on the crystal's structure and ground state.", "The gap in r²SCAN is typically 20 to 30% too narrow, by our tests."], "values": {"gap_slope_with_pressure_meV_per_GPa": 54.1, "gap_slope_with_log_volume_eV": -5.97, "least_direct_gap_slope_with_log_volume_eV": -6.24, "hydrostatic_bulk_modulus_GPa": 111}, "structure": {"cell": {"a": 7.251, "b": 10.124, "c": 7.46}, "sites": [["Na", "4a", 0, 0, 0], ["Na", "4c", 0.25, 0.25, 0.25], ["Te", "4b", 0, 0, 0.5], ["Te", "4d", 0.25, 0.25, 0.75], ["O", "4e", 0, 0.25, 0.8406], ["O", "8h", 0, 0.0815, 0.2816], ["O", "16j", 0.2069, 0.1208, 0.5689]], "relaxed_in": "r²SCAN", "starting_structure": "a calculated one from the Materials Project"}, "ground_state": {"method": "r²SCAN", "program": "dft", "energy_above_hull_meV_per_atom": 0, "band_gap_eV": 1.61, "band_gap_with_spin_orbit_eV": 1.62, "magnetic_order": "none"}, "notes_on_the_results": {"notes": ["With 2% less and more volume (steps of 0.02 in ln V), and the shape and atoms relaxed, the pressure changes by +2.32 and −2.10 GPa, which is a bulk modulus of 111 GPa. Each 1% of volume changes a by 0.25%, b by 0.28% and c by 0.47%.", "The r²SCAN gap changes by +122 meV when squeezed and by −117 meV when stretched, so dE/d ln V is −5.97 eV and dE/dP is 54.1 meV per GPa.", "The least direct gap changes by +128 meV when squeezed and by −121 meV when stretched, so its dE/d ln V is −6.24 eV and its dE/dP is 56.5 meV per GPa."]}, "run_times": {"this_property": ["r²SCAN relaxation in a fixed cell, 4 runs (22 atoms, 5×5×5 k-mesh): from 31 s (5 steps) to 40 s (2 steps) on 4 vCPUs, summing to 2.3 min.", "r²SCAN relaxation in a fixed cell, 2 runs (22 atoms, 5×5×5 k-mesh): 9 s (1 step) and 14 s (4 steps) on 16 vCPUs (AMD EPYC).", "r²SCAN single point with band energies, 3 runs (22 atoms, 45 k-points, bands at 19 k-points): 14 to 15 s each on 4 vCPUs (AMD EPYC), summing to 43 s.", "Together these used 18 vCPU-minutes."]}}